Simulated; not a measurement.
{"formula": "K3LuV2O8", "space_group": "P2_1/m", "property": "relaxed structure and formation energy", "method": {"name": "r²SCAN", "program": "dft", "known_error": "On oxides and halides in our tests, it missed measured formation enthalpies by 0.07 eV per atom and volumes by 1% on average."}, "notes": ["A learned potential took the relaxation's first steps, and DFT finished it. No distortion of lower symmetry was looked for, except any that an order of spins or orbitals brings, so the crystal may be unstable against one.", "The hull is built from a list of measured and predicted phases of these elements, in the same method. Most of those were relaxed by a learned potential and then loosely by DFT, which in a few left the potential's cell as it was.", "In our tests the cohesive energies of 22 transition metals missed by 0.4 eV per atom on average, and a compound carries its elements' errors in proportion.", "A label such as K1 counts that element's sites, in the structure's order.", "The formation energy is relative to bcc K, hcp Lu (ferromagnetic in r²SCAN, unlike the real metal; the moments lower it by about 25 meV per atom), bcc V and O₂ molecules.", "In a chromate or an alkali metal's vanadate, the gap in r²SCAN can be too wide, as four were by 15 to 23% in our tests."], "structure": {"cell": {"a": 7.714, "b": 5.879, "c": 9.778, "beta": 92.08}, "sites": [["K", "2e", 0.0017, 0.25, 0.2938], ["K", "2e", 0.199, 0.25, 0.9309], ["K", "2e", 0.7026, 0.25, 0.5761], ["Lu", "2e", 0.4776, 0.25, 0.236], ["V", "2e", 0.2646, 0.25, 0.6005], ["V", "2e", 0.716, 0.25, 0.9226], ["O", "2e", 0.0486, 0.25, 0.5862], ["O", "2e", 0.3515, 0.25, 0.4404], ["O", "2e", 0.538, 0.25, 0.0213], ["O", "2e", 0.8889, 0.25, 0.0297], ["O", "4f", 0.282, 0.5106, 0.1812], ["O", "4f", 0.3316, 0.0081, 0.6883]], "relaxed_in": "r²SCAN", "before_relaxation": {"source": "a guess, made by putting other elements into another crystal's structure, and relaxing or resizing it with learned potentials", "space_group": "P2_1/m", "cell": {"a": 7.762, "b": 5.922, "c": 9.86, "beta": 92.05}, "sites": [["K", "2e", 0.0031, 0.25, 0.2851], ["K", "2e", 0.2262, 0.25, 0.9347], ["K", "2e", 0.7089, 0.25, 0.5773], ["Lu", "2e", 0.4812, 0.25, 0.2414], ["V", "2e", 0.2675, 0.25, 0.5971], ["V", "2e", 0.7228, 0.25, 0.9207], ["O", "2e", 0.051, 0.25, 0.5773], ["O", "2e", 0.3605, 0.25, 0.4403], ["O", "2e", 0.5584, 0.25, 0.0338], ["O", "2e", 0.9077, 0.25, 0.0126], ["O", "4f", 0.2904, 0.5105, 0.1832], ["O", "4f", 0.332, 0.0077, 0.6845]]}}, "values": {"formation_energy_eV_per_atom": -2.798, "energy_above_hull_meV_per_atom": 0, "cohesive_energy_eV_per_atom": 5.58, "band_gap_eV": 3.96, "gap_is_direct": true, "least_direct_gap_eV": 3.96, "density_g_per_cm3": 3.91, "volume_Å3_per_atom": 15.83, "magnetic_order": "none", "dimensions_of_bonding": 3, "is_polar": false, "nearest_neighbours_Å": {"V–O": 1.67, "Lu–O": 2.17, "K–O": 2.61}, "neighbours": {"K1": "9 O at 2.69 to 3.19 Å", "K2": "11 O (8 at 2.61 to 3.04 and 3 at 3.53 to 3.59 Å) and 3 V (1 at 3.29 and 2 at 3.32 Å) [2 more O at 4.08 Å]", "K3": "8 O at 2.67 to 3.00 Å [distorted KO₈ hexagonal bipyramid; 2 more O at 3.41 Å]", "Lu": "6 O at 2.17 to 2.25 Å [LuO₆ octahedron, angles 84 to 99°]", "V1 and V2": "4 O at 1.67 to 1.74 Å [VO₄ tetrahedron]", "O1": "1 V at 1.67 Å and 5 K at 2.67 to 3.53 Å", "O2": "1 V at 1.73 Å, 1 Lu at 2.25 Å and 4 K (3 at 2.97 and 1 at 3.01 Å)", "O3": "1 V at 1.71 Å, 1 Lu at 2.17 Å and 1 K at 2.73 Å", "O4": "1 V at 1.67 Å and 4 K (1 at 2.61, 1 at 2.69 and 2 at 3.04 Å)", "O5 and O6": "1 V at 1.73 to 1.74 Å, 1 Lu at 2.20 to 2.22 Å and 3 K at 2.76 to 3.00 Å"}, "shortest_distances_of_other_pairs_Å": {"K–Lu": 3.61, "Lu–V": 3.62, "K–K": 3.66}, "lowest_mixture_of_other_formulas": [{"formula": "K4V2O7", "space_group": "C2/m", "share_of_atoms": 0.696, "formation_energy_eV_per_atom": -2.468, "structure_is_from": "the Materials Project"}, {"formula": "LuVO4", "space_group": "I4_1/amd", "share_of_atoms": 0.214, "formation_energy_eV_per_atom": -3.248, "structure_is_from": "the Materials Project"}, {"formula": "Lu2O3", "space_group": "Ia-3", "share_of_atoms": 0.089, "formation_energy_eV_per_atom": -3.86, "structure_is_from": "the Materials Project"}], "energy_above_that_mixture_meV_per_atom": -38}, "measured": ["Measured on K3LuV2O8 (P-3m1): volume 16.07 Å³/atom (293 K, diffraction)."], "notes_on_the_results": {"notes": ["Another structure of this formula, a measured one (COD 4331329) in space group P-3m1, lies 1 meV per atom above the crystal, which counts as a tie, and has nearly the same volume.", "No moments survive from a start with parallel spins.", "The band gap is direct, at Γ. The conduction bands are as low at the zone-boundary point k = (0.5, 0, 0), to within 0.01 eV. Here k is in the reciprocal axes of the conventional cell."]}, "run_times": {"relaxation_and_ground_state": ["The learned potential PET-OMat, first guess at the structure, which DFT may not use (28 atoms): 11 s on 4 vCPUs (AMD EPYC).", "r²SCAN single point, 2 runs (28 atoms): 22 s (90 k-points) and 44 s (24 k-points, spin-polarised) on 16 vCPUs.", "r²SCAN relaxation (28 atoms, 24 k-points, 9 steps): 1.8 min on 16 vCPUs (AMD EPYC).", "r²SCAN single point with band energies, 2 runs (28 atoms, 24 k-points): 21 s (bands at 20 k-points) and 33 s (bands at 73 k-points) on 16 vCPUs (AMD EPYC).", "Together these used 62 vCPU-minutes."]}}